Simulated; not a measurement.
{"formula": "Al4SbAs3", "space_group": "P-43m", "property": "piezoelectric response", "method": {"name": "r²SCAN+rVV10, from the Berry phases and stresses of strained cells, the Born charges and the vibrations at Γ, at 0 K, with the response to a field in r²SCAN", "program": "dft", "known_error": "In our tests of r²SCAN on three crystals like wurtzite, d₃₃ was 2 to 20% from the measured one, and a soft crystal's coefficients, or those whose electrons' and atoms' parts largely cancel, can be much further off."}, "notes": ["The coefficients are the independent ones of one domain, in Voigt's notation, with x along a and y in the plane of a and b. e is for a held strain, and d for a free crystal.", "The values leave out spin–orbit coupling.", "The remaining notes are on the crystal's structure and ground state.", "Without spin–orbit coupling, a narrow gap in r²SCAN+rVV10 of a compound of Sb, Te, Hg or Tl can be too wide as well as too narrow.", "With spin–orbit coupling a gap in r²SCAN+rVV10 is usually too narrow, so it needn't be nearer the real one than the gap without."], "caution": "Some of these results are doubtful; see the notes after them.", "values": {"largest_longitudinal_e_C_per_m2": 0.08, "largest_longitudinal_d_pC_per_N": 0.8, "largest_shear_d_pC_per_N": 1.3, "size_of_hydrostatic_d_pC_per_N": 0.0, "largest_longitudinal_g_mV_m_per_N": 8.2, "largest_thickness_coupling_k2_percent": 0.0, "largest_shear_thickness_coupling_k2_percent": 0.1, "largest_clamped_film_e31f_C_per_m2": 0.07, "largest_harvesting_figure_GPa": 0.1, "e_C_per_m2": {"e14": 0.07}, "d_pC_per_N": {"d14": 1.3}, "elastic_constants_GPa": {"C11": 108, "C12": 52.7, "C44": 52.6}}, "structure": {"cell": {"a": 5.79}, "sites": [["Al", "4e", 0.2591, 0.2591, 0.2591], ["Sb", "1a", 0, 0, 0], ["As", "3c", 0, 0.5, 0.5]], "relaxed_in": "r²SCAN+rVV10", "starting_structure": "an ordered model of a disordered alloy, made by putting other elements into a structure from the Materials Project or the Crystallography Open Database and relaxing it with the learned potential PET-OMat"}, "ground_state": {"method": "r²SCAN+rVV10", "program": "dft", "energy_above_hull_meV_per_atom": 30, "magnetic_order": "none"}, "notes_on_the_results": {"notes": ["The longitudinal e is largest in size along [111], at +0.08 C/m². Of that, +0.76 comes from the electrons with the atoms held, and −0.68 from the atoms' shifts, to which the vibration at 347 cm⁻¹ (77% Al and 17% As, by kinetic energy) gives −0.66.", "A plate's most nearly longitudinal thickness vibration has a coupling k² of under 0.1%, however the plate is cut. A shear thickness vibration's k² is up to 0.1%, with the normal along [110]. Its motion is along (x, y, z) = (0.00, 0.00, 1.00), with an e of 0.07 C/m² in size and a stiffness at zero field of 52.6 GPa. The static permittivity along that normal is 10.7.", "In a film that its substrate holds in the plane, the transverse coefficient e₃₁,f, which is the charge on its faces for a stretch in the plane, is up to 0.07 C/m² in size, with the film's normal along [001]. With that normal, e₃₁,f is −0.07 C/m² for a stretch along (x, y, z) = (0.71, −0.71, 0.00), against +0.07 for one across that. Of the −0.07, −0.66 comes from the electrons with the atoms held, and +0.59 from the atoms' shifts, to which the vibration at 347 cm⁻¹ (77% Al and 17% As, by kinetic energy) gives +0.57. The harvesting figure e₃₁,f²/ε is up to 0.1 GPa, with the normal along [001], where the film's relative permittivity is 10.7.", "In size, the largest longitudinal d is 0.8 pC/N, along [111]. The largest voltage coefficient g of a plate with electrodes on its faces, which is d over the free crystal's permittivity, both along its normal, is 8.2 mV m/N, along [111]. The largest shear coefficient of any cut is 1.3 pC/N in size, with the field along [001], and the shear in the plane normal to the field. The crystal isn't polar, so an equal pressure on all sides gives no polarisation.", "No total e here reaches 0.1 C/m², and two programs' values can differ by 0.02 C/m², so e and the figures that follow from it are rough."]}, "run_times": {"this_property": ["r²SCAN+rVV10 finite-difference Γ-point phonons with their ground state (8 atoms, 108 k-points): 20 s on 16 vCPUs (AMD EPYC).", "r²SCAN DFPT permittivity and Born charges with their ground state (8 atoms, 108 k-points, 500-point k-mesh for the density and further k-points of its own for the field's response): 38 s on 4 vCPUs (AMD EPYC).", "r²SCAN+rVV10 single point with Berry-phase polarisation, 3 runs (8 atoms, 6×6×6 k-mesh): 23 to 46 s each on 4 vCPUs (AMD EPYC), summing to 1.8 min.", "Together these used 15 vCPU-minutes."]}}